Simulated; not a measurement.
{"formula": "La2CdSi2", "space_group": "P4/mbm", "property": "electric field gradients and quadrupole couplings", "method": {"name": "r²SCAN", "program": "dft", "known_error": "In our tests on 74 crystals, 83 quadrupole couplings of various elements lay typically 10% from the measured ones, and within 25% four times in five, though small ones can be far off."}, "notes": ["The gradients are for atoms at rest. Vzz is the tensor's principal value of largest size. A coupling is the size of eQVzz/h, for the isotope's tabulated quadrupole moment Q (Stone, IAEA, INDC(NDS)-0833, 2021)."], "caution": "Some of these results are doubtful; see the notes after them.", "structure": {"cell": {"a": 7.542, "c": 4.459}, "sites": [["La", "4g", 0.1807, 0.6807, 0], ["Cd", "2b", 0, 0, 0.5], ["Si", "4h", 0.3885, 0.8885, 0.5]], "relaxed_in": "r²SCAN", "starting_structure": "a calculated one from the Alexandria database"}, "values": {"sites": {"La": {"Vzz_1e21_V_per_m2": 8.61, "asymmetry": 0.52, "Vzz_axis": "at right angles to c", "isotope": "139La", "quadrupole_coupling_size_MHz": 42.9, "highest_NQR_line_MHz": 8.93}, "Cd": {"Vzz_1e21_V_per_m2": -2.16, "asymmetry": 0.0}, "Si": {"Vzz_1e21_V_per_m2": -3.85, "asymmetry": 0.1}}}, "ground_state": {"method": "r²SCAN", "program": "dft", "energy_above_hull_meV_per_atom": 0, "magnetic_order": "none"}, "notes_on_the_results": {"notes": ["At Cd and Si, a coarser mesh of k-points may change the gradient by up to a quarter, or by 0.04 × 10²¹ V/m² where it is small."]}, "run_times": {"this_property": ["r²SCAN single point with electric field gradients (10 atoms, 1,536 k-points): 18 s on 16 vCPUs (Intel Xeon).", "r²SCAN single point with electric field gradients (10 atoms, 720 k-points): 36 s on 4 vCPUs (Intel Xeon).", "Together these used 7.2 vCPU-minutes."]}}